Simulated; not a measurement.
{"formula": "CaSn2Te3", "space_group": "Immm", "property": "electronic permittivity and Born charges", "method": {"name": "HSE06 perturbation theory, with the ions held, on the structure from r²SCAN+rVV10", "program": "dft", "known_error": "In our tests of HSE06 on 19 crystals without moments, the electronic permittivity was typically 2% from the measured one, and at worst 35% too low."}, "notes": ["The structure's stability wasn't tested in HSE06.", "The values leave out spin–orbit coupling.", "The remaining notes are on the crystal's structure and ground state.", "Without spin–orbit coupling, a narrow gap in r²SCAN+rVV10 of a compound of Sb, Te, Hg or Tl can be too wide as well as too narrow.", "With spin–orbit coupling a gap in r²SCAN+rVV10 is usually too narrow, so it needn't be nearer the real one than the gap without."], "caution": "Some of these results are doubtful; see the notes after them.", "values": {"electronic_permittivity": null, "refractive_index": null, "principal_refractive_indices": null, "birefringence": null, "reflectance_below_the_gap": null, "electronic_polarisability_Å3_per_formula_unit": null, "electronic_permittivity_tensor": null, "born_charges_e": null}, "structure": {"cell": {"a": 4.492, "b": 6.334, "c": 13.536}, "sites": [["Ca", "2a", 0, 0, 0], ["Sn", "4i", 0, 0, 0.3339], ["Te", "2d", 0.5, 0, 0.5], ["Te", "4j", 0.5, 0, 0.1668]], "relaxed_in": "r²SCAN+rVV10", "starting_structure": "a calculated one from the Alexandria database"}, "ground_state": {"method": "r²SCAN+rVV10", "program": "dft", "energy_above_hull_meV_per_atom": 28, "magnetic_order": "none"}, "notes_on_the_results": {"notes": ["Those differ slightly, which adds to the error of any difference between the runs, and can by itself fail a check.", "The numbers that follow are only as calculated, and are too unsure to count as results. The response to a field didn't converge with the k-points of our usual mesh, and no finer one was run.", "Electronic permittivity ε∞, with the ions held: 15.36 along a, 19.49 along b and 13.57 along c, with a mean of 16.14. Well below the gap and above the vibrations, the mean gives a refractive index of 4.017, and the birefringence is 0.731.", "Born charges in e, as means over directions: Ca +2.40 (principal values +1.62, +2.39 and +3.19), Sn +5.91 (principal values +4.71, +5.89 and +7.12), Te1 −4.16 (principal values −5.67, −4.74 and −2.08), Te2 −5.02 (principal values −6.89, −4.25 and −3.94).", "Where the gap without exact exchange is narrow or closed, as it is here, HSE06's electronic permittivity can be far off."]}, "run_times": {"this_property": ["HSE06 single point (6 atoms, 48 k-points): 13 s on 16 vCPUs (AMD EPYC).", "HSE06 DFPT permittivity and Born charges with their ground state (6 atoms, 48 k-points): 19 min on 16 vCPUs (AMD EPYC).", "r²SCAN DFPT permittivity and Born charges with their ground state (6 atoms, 48 k-points): 2.5 min on 4 vCPUs (AMD EPYC).", "r²SCAN DFPT permittivity and Born charges with their ground state (6 atoms, 192 k-points, 768-point k-mesh for the density and further k-points of its own for the field's response): 62 s on 16 vCPUs (AMD EPYC).", "Together these used 5.5 vCPU-hours."]}}